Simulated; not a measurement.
{"formula": "Rb4P2Se6·4H2O", "space_group": "Pnnm", "property": "band gap", "method": {"name": "HSE06, without phonons or spin–orbit coupling, but for the values that name the coupling", "program": "dft", "known_error": "In our tests on 150 semiconductors to which it gave 1 to 4 eV, HSE06 missed the measured gap by 0.3 eV on average, and was up to about 1 eV too narrow in ionic ones."}, "notes": ["Coordinates of k are in the reciprocal axes of the conventional cell."], "structure": {"cell": {"a": 9.868, "b": 12.453, "c": 7.573}, "sites": [["Rb", "2a", 0, 0, 0], ["Rb", "2b", 0, 0, 0.5], ["Rb", "4g", 0.1111, 0.3318, 0], ["H", "8h", 0.0561, 0.7626, 0.3089], ["H", "8h", 0.1608, 0.8191, 0.1888], ["P", "4g", 0.3846, 0.9919, 0], ["O", "8h", 0.0752, 0.8308, 0.2515], ["Se", "4g", 0.3518, 0.8166, 0], ["Se", "8h", 0.1893, 0.5685, 0.2602]], "relaxed_in": "r²SCAN", "starting_structure": "a calculated one from the Materials Project"}, "values": {"band_gap_eV": 2.47, "gap_type": "direct", "valence_top_at": "Γ", "conduction_bottom_at": "Γ", "least_direct_gap_eV": 2.47, "band_gap_with_spin_orbit_eV": 2.46}, "ground_state": {"method": "r²SCAN", "program": "dft", "energy_above_hull_meV_per_atom": 5, "band_gap_eV": 1.87, "magnetic_order": "none"}, "notes_on_the_results": {"notes": ["The conduction bands are as low at a point near k = (0.17, 0, 0), to within 0.01 eV.", "The gap with spin–orbit coupling is HSE06's, less the 0.01 eV that the coupling takes from the gap in r²SCAN on this structure."]}, "run_times": {"this_property": ["HSE06 single point with band energies (48 atoms, 8 k-points, bands at 4 k-points): 39 s on 32 vCPUs (AMD EPYC).", "r²SCAN+SOC single point with band energies (48 atoms, 12 k-points, with a search for the band edges over many further k-points): 51 s on 16 vCPUs (AMD EPYC).", "Together these used 34 vCPU-minutes.", "Of these, the runs added for a study of the band edges with spin–orbit coupling (methods run: r²SCAN+SOC) used 14 vCPU-minutes.", "A calculation may also rest on runs that weren't added for it."]}}